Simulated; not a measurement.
{"series": "Reduction of Mo(IV) with 2 × L, at a net charge of 0, to Mo(III), with no proton", "what_changes": "the ligand L", "about": "These values are gathered from the members' own records, and the series may have further members that aren't given here. A pair of members is compared in the methods that have both. The methods disagree on it if two put it in opposite orders, each by more than any stated margin, and it's otherwise too close to tell if one is within that margin. Signs are counted likewise. A percentage is null where the mean size is within the margin. Agreement between methods doesn't show that they're right.", "quantities": [{"quantity": "standard potential against the hydrogen electrode, in V, with 12 outer waters", "methods_and_checks": ["Single points in def2-TZVPD and SMD water, with any CCSD(T) in a local approximation (DLPNO) and near its basis limit, on B3LYP-D4's structures and vibrations of the lowest forms that a learned potential proposed, at 25 °C. Any CCSD(T) has ωB97M-V's outer waters. All methods share their arrangements, which scatter by about 6 kJ/mol a solute, so small differences between members may be chance. Against 76 potentials that were measured, or follow from measured constants, ωB97M-V's values with 12 outer waters were 0.20 V off on average (34% of their mean size), with a mean error of +0.12. The other methods' average misses were: PBE0-D3(BJ) 0.19, r²SCAN-D4 0.31, CCSD(T) 0.08 (on 12). Between like-charged cases that differ only in the ion or the ligand, the 104 changes were off by 35% of their measured mean size, and 96% of the 83 of 0.2 V or more had the right sign. Within one oxidation state, the 46 changes were off by 14% of their measured mean size, and 100% of the 35 of 0.2 V or more had the right sign. The check of ωB97M-V, whose marks were 0.3 V, 50% and 85%, was passed."], "members": [{"member": "chloride", "note": "[MoOCl₂(H₂O)₃] + e⁻ ⇌ [MoCl₂(OH)₂(H₂O)₂]⁻.", "ωB97M-V": -0.33, "PBE0-D3(BJ)": -0.15, "r²SCAN-D4": -0.24}, {"member": "fluoride", "note": "[MoF₂(OH)₂(H₂O)₂] + e⁻ ⇌ [MoF₂(OH)₂(H₂O)₂]⁻.", "ωB97M-V": -0.29, "PBE0-D3(BJ)": -0.28, "r²SCAN-D4": -0.5}], "agreement": {"margin": 0.05, "all methods": {"on_each_member's_sign": {"agree": 2, "disagree": 0}, "on_each_pair's_order": {"agree": 0, "disagree": 0, "too_close_to_tell": 1}}, "PBE0-D3(BJ) against ωB97M-V": {"on_each_member's_sign": {"agree": 2, "disagree": 0}, "on_each_pair's_order": {"agree": 0, "disagree": 0, "too_close_to_tell": 1}, "mean_difference": 0.095, "mean_absolute_difference_as_percent_of_the_mean_size": 30.6, "mean_absolute_difference_in_changes_between_members_as_percent_of_their_mean_size": null}, "r²SCAN-D4 against ωB97M-V": {"on_each_member's_sign": {"agree": 2, "disagree": 0}, "on_each_pair's_order": {"agree": 0, "disagree": 0, "too_close_to_tell": 1}, "mean_difference": -0.06, "mean_absolute_difference_as_percent_of_the_mean_size": 48.4, "mean_absolute_difference_in_changes_between_members_as_percent_of_their_mean_size": null}}}, {"quantity": "standard potential against the hydrogen electrode, in V, with no outer waters", "methods_and_checks": ["Single points in def2-TZVPD and SMD water, with any CCSD(T) in a local approximation (DLPNO) and near its basis limit, on B3LYP-D4's structures and vibrations of the lowest forms that a learned potential proposed, at 25 °C. Each species' form was chosen by ωB97M-V, allowing for outer waters, and so needn't be its lowest without them, or in another method. Against 76 potentials that were measured, or follow from measured constants, ωB97M-V's values with no outer waters were 0.47 V off on average (83% of their mean size), with a mean error of +0.43. The other methods' average misses were: PBE0-D3(BJ) 0.36, r²SCAN-D4 0.27, LC-ωPBE-D3(BJ) 0.44, CCSD(T) 0.29 (on 12). Between like-charged cases that differ only in the ion or the ligand, the 104 changes were off by 29% of their measured mean size, and 99% of the 83 of 0.2 V or more had the right sign. Within one oxidation state, the 46 changes were off by 18% of their measured mean size, and 100% of the 35 of 0.2 V or more had the right sign. The check of ωB97M-V, whose marks were 0.3 V, 50% and 85%, was missed."], "members": [{"member": "chloride", "note": "[MoOCl₂(H₂O)₃] + e⁻ ⇌ [MoCl₂(OH)₂(H₂O)₂]⁻.", "ωB97M-V": -0.34, "PBE0-D3(BJ)": -0.41, "r²SCAN-D4": -0.45, "LC-ωPBE-D3(BJ)": -0.28}, {"member": "fluoride", "note": "[MoF₂(OH)₂(H₂O)₂] + e⁻ ⇌ [MoF₂(OH)₂(H₂O)₂]⁻.", "ωB97M-V": -0.68, "PBE0-D3(BJ)": -0.94, "r²SCAN-D4": -1.16, "LC-ωPBE-D3(BJ)": -0.79}], "agreement": {"margin": 0.05, "all methods": {"on_each_member's_sign": {"agree": 2, "disagree": 0}, "on_each_pair's_order": {"agree": 1, "disagree": 0}}, "PBE0-D3(BJ) against ωB97M-V": {"on_each_member's_sign": {"agree": 2, "disagree": 0}, "on_each_pair's_order": {"agree": 1, "disagree": 0}, "mean_difference": -0.165, "mean_absolute_difference_as_percent_of_the_mean_size": 32.4, "mean_absolute_difference_in_changes_between_members_as_percent_of_their_mean_size": 55.9}, "r²SCAN-D4 against ωB97M-V": {"on_each_member's_sign": {"agree": 2, "disagree": 0}, "on_each_pair's_order": {"agree": 1, "disagree": 0}, "mean_difference": -0.295, "mean_absolute_difference_as_percent_of_the_mean_size": 57.8, "mean_absolute_difference_in_changes_between_members_as_percent_of_their_mean_size": 108.8}, "LC-ωPBE-D3(BJ) against ωB97M-V": {"on_each_member's_sign": {"agree": 2, "disagree": 0}, "on_each_pair's_order": {"agree": 1, "disagree": 0}, "mean_difference": -0.025, "mean_absolute_difference_as_percent_of_the_mean_size": 16.7, "mean_absolute_difference_in_changes_between_members_as_percent_of_their_mean_size": 50.0}}}]}